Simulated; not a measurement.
{"fragment": "CO2", "formula": "CO2", "face": "Co(0001)", "about": "Part of a network of reactions for the thermal atomic layer deposition of Co on itself. The slab was cut from the crystal at rev-vdW-DF2's lattice (a = 2.478, c = 4.003 Å), and is 6.0 Å thick, with its lowest 50% of atoms held. It's a magnet in rev-vdW-DF2, with up to 1.7 μB on an atom, and the learned potentials that proposed its structures take no spin. In rev-vdW-DF2's tests of this slab with Cl, CO and an adatom, a finer k-mesh than the energies' moved an energy of adsorption by up to 0.02 eV (1.2%), a wider cell (where the site was the same) by 0.01 eV (0.7%), and more held layers by 0.02 eV (0.9%), where the percentages are of those energies' mean size. r²SCAN+rVV10 makes the clean slab a stronger magnet than rev-vdW-DF2 does (1.80 μB an atom against 1.67), and can stand apart on it: counted from CH₄ and H₂, it puts a C atom 0.67 eV higher, against at most 0.13 on the pure metals without spin.", "method": "Plane-wave PAW DFT. rev-vdW-DF2 made the structures and vibrations, from starts that learned potentials proposed, and r²SCAN+rVV10, optB88-vdW and RPBE are single points on those structures. optB88-vdW is close kin to rev-vdW-DF2, so their agreement shows little, and RPBE has no dispersion, so it binds large fragments too weakly. A star marks what is adsorbed. Each fragment is alone in its cell on a clean face, where a film that grows is crowded and rough. Energies are electronic, with no zero-point energy unless they say so. The slab is Co64, with its lowest 32 atoms held, in a cell of 0.85 nm² by 22.5 Å, with a dipole correction. Its k-mesh is 2×2 shifted for structures and 3×3 shifted for energies, which are extrapolated from a Gaussian smearing of 0.2 eV. Each energy had a search for lower electronic states. rev-vdW-DF2's also tested for a magnet, and the other methods have spin only where it found one. Free molecules and solids were relaxed in rev-vdW-DF2 too, in cells and meshes of their own, and each method has one cutoff for them and the slab. Atoms count as bonded within 1.22 times the sum of their covalent radii plus 0.1 Å, and hollows of different stacking aren't told apart. Wavenumbers are with the slab held still, so by the reduced mass the stretch of a bond to one of its atoms is too low, by up to about half where that atom is much the lighter.", "search": "The learned potential PET-MAD relaxed 112 starts, which were made by docking it at random sites. It then tried 64 changes to the lowest. Another learned potential relaxed 144 more starts. DFT relaxed 5 of the proposed structures.", "known_errors": ["Against 9 binding energies of H, O and small molecules on Ru, Rh and Ir, derived from measurements, the mean absolute error was 0.33 eV (29% of the mean size) in rev-vdW-DF2, 0.49 (43%) in r²SCAN+rVV10, 0.33 (29%) in optB88-vdW and 0.29 (25%) in RPBE. In rev-vdW-DF2, all of them were too strong. RPBE's error is mostly that of NH₃ and two alkanes, which it binds too weakly or not at all. In rev-vdW-DF2, 7 differences between them of over 0.2 eV (0.61 on average) were 25% off, and 100% had the right sign. So rev-vdW-DF2 missed our pass mark (0.2 eV and 25%, with differences under 50% off and 85% right in sign). Trends between faces are barely tested. No measured case had a halogen, a precursor or a large ligand, or was on Mo or a compound.", "A random 75 early fragments were searched again, about three times as hard and from another seed. In rev-vdW-DF2 that found a state over 0.1 eV lower (3% of a mean formation energy) in 6 of them, by at most 0.8 eV. The larger ones among them had had about 50 to 65 starts on PET-MAD, where later ones have 112."], "first_starts_that_became_something_else_on_PET-MAD": {"CO* + O*": 2}, "adsorption_energy_eV": {"reaction": "CO2(g) → CO2*", "rev-vdW-DF2": -0.16, "r²SCAN+rVV10": -0.23, "optB88-vdW": -0.21, "RPBE": 0.07, "range": "0.30 eV, 179% of their mean size (0.07 eV without RPBE)", "signs": "differ, but only by RPBE's"}, "formation_energy_eV": {"reaction": "2 H2O(g) + CH4(g) → CO2* + 4 H2(g)", "rev-vdW-DF2": 1.83, "r²SCAN+rVV10": 2.1, "optB88-vdW": 1.66, "RPBE": 2.09, "range": "0.44 eV, 23% of their mean size (0.44 eV without RPBE)", "signs": "agree"}, "desorption": {"about": "Whole, by detailed balance with an ideal gas, assuming that every collision sticks with no barrier, on 15 sites a nm². It may react sooner. The adsorbate's atoms vibrate harmonically on a rigid slab, with imaginary modes and those under 50 cm⁻¹ raised to that, which understates the entropy of what is loosely bound.", "°C": [200, 300, 400], "rev-vdW-DF2_zero_point_change_on_adsorbing_eV": 0.01, "free_energy_of_adsorption_at_10_Pa_eV": {"rev-vdW-DF2": [0.79, 0.97, 1.16], "r²SCAN+rVV10": [0.72, 0.9, 1.09], "optB88-vdW": [0.73, 0.92, 1.1]}, "log10_rate_constant_per_s": {"rev-vdW-DF2": [12.5, 12.6, 12.7], "r²SCAN+rVV10": [11.7, 12.0, 12.1], "optB88-vdW": [11.9, 12.1, 12.3], "range": [0.8, 0.6, 0.6]}, "unbound_at_this_structure_or_too_weakly_bound_for_a_rate_in": ["RPBE"]}, "in_rev-vdW-DF2": {"bonded": "no bond to the slab", "bonds_to_the_slab_Å": "none, and the nearest contact is 3.35 Å", "own_bonds_Å": {"O1–C2": 1.17, "C2–O3": 1.17}, "bader_charge_e": -0.05, "bader_charges_e": {"O1": -1.11, "C2": 2.16, "O3": -1.1}, "work_function_eV": {"clean": 5.21, "with_it": 5.13}, "moment_of_the_cell_μB": {"clean": 106.89, "with_it": 106.88}, "largest_move_of_a_slab_atom_Å": 0.01, "wavenumbers_cm-1": "18 26 27 43 44 605 625 1314 2326", "poses_and_their_eV_above_it_on_the_structures_mesh": [["no bond to the slab", 0.0], ["O to 1 Co; C to 3 Co; O to 2 Co", 0.06]], "structure_Å": "O1 0.00 0.00 3.35; C2 1.17 -0.03 3.36; O3 2.34 -0.06 3.36"}, "run_times": ["a search for a fragment's poses with the learned potential PET-MAD (67 atoms): 518 s on 16 vCPUs (AMD EPYC).", "relaxations with a learned potential, and not DFT (67 atoms): 16 s on one shared H100.", "rev-vdW-DF2 relaxation of a slab, 6 runs (64 to 67 atoms): 82 to 335 s each on 16 vCPUs (AMD EPYC, Intel Xeon).", "rev-vdW-DF2 single point on a slab, with a search for lower electronic states, 4 runs (64 to 67 atoms): 138 to 294 s each on 16 vCPUs (Intel Xeon).", "r²SCAN+rVV10 single point on a slab, with a search for lower electronic states, 2 runs (64 to 67 atoms): 241 to 763 s each on 16 vCPUs (AMD EPYC, Intel Xeon).", "optB88-vdW single point on a slab, with a search for lower electronic states, 2 runs (64 to 67 atoms): 277 to 367 s each on 16 vCPUs (Intel Xeon).", "RPBE single point on a slab, with a search for lower electronic states, 2 runs (64 to 67 atoms): 124 to 127 s each on 16 vCPUs (AMD EPYC, Intel Xeon).", "rev-vdW-DF2 force constants of an adsorbate by finite differences in the DFT code (67 atoms): 404 s on 16 vCPUs (AMD EPYC)."]}